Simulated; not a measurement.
{"formula": "V4Fe5Zn", "space_group": "P4/mmm", "property": "plasma frequency and Fermi velocity", "method": {"name": "r²SCAN", "program": "The DFT code and BoltzTraP2 26.3.1", "known_error": "In our tests on 28 metals, its plasma frequencies missed the measured ones by 13% in the median and were mostly too high, most of all in the magnets Fe and FeSn, at 1.7 and 2.6 times the measured."}, "notes": ["BoltzTraP2 interpolated the bands from 1500 irreducible k-points. The sums over the Fermi surface are at 300 K, without spin–orbit coupling. The plasma frequency is Drude's, unscreened. All electrons are taken to have one mean free path λ, which isn't calculated. Correlations that make electrons heavier are left out.", "These are the figures of the magnetic order that is given, and can change much with that order.", "The remaining notes are on the crystal's structure and ground state.", "r²SCAN puts the magnetic metals Cr, Fe and Co too low in energy beside many of their compounds, so one that has been made can seem unstable, most of all where that element is among its competing phases.", "r²SCAN can give a metal moments that are too large, or that the real one lacks, and can choose the wrong order."], "structure": {"cell": {"a": 2.952, "c": 14.406}, "sites": [["V", "2g", 0, 0, 0.1024], ["V", "2g", 0, 0, 0.307], ["Fe", "1c", 0.5, 0.5, 0], ["Fe", "2h", 0.5, 0.5, 0.2021], ["Fe", "2h", 0.5, 0.5, 0.3974], ["Zn", "1b", 0, 0, 0.5]], "relaxed_in": "r²SCAN", "starting_structure": "a calculated one from the Open Quantum Materials Database"}, "values": {"plasma_frequency_eV": 2.81, "rms_fermi_velocity_1e5_m_per_s": 2.05, "resistivity_times_mean_free_path_1e-16_ohm_m2": 15.5, "lowest_plasma_frequency_eV": 1.16, "highest_plasma_frequency_eV": 3.34, "resistivity_times_mean_free_path_along_best_axis_1e-16_ohm_m2": 11.1, "resistivity_times_mean_free_path_along_worst_axis_1e-16_ohm_m2": 69.8}, "ground_state": {"method": "r²SCAN", "program": "dft", "energy_above_hull_meV_per_atom": 89, "magnetic_order": "antiferromagnetic"}, "notes_on_the_results": {"notes": ["The plasma frequency is 3.34 eV in the ab plane and 1.16 along c, with a root mean square of 2.81. On their own k-mesh, these sums have 0.90 states per eV and atom at the Fermi level.", "The resistivity times λ is 11.1 × 10⁻¹⁶ Ω m² in the ab plane and 69.8 along c, with a harmonic mean of 15.5."]}, "run_times": {"this_property": ["r²SCAN single point with band energies, 18 runs (20 atoms, 338 k-points, spin-polarised): from 25 s (bands at 49 k-points) to 75 s (bands at 300 k-points) on 16 vCPUs (AMD EPYC), summing to 17 min.", "BoltzTraP2, band interpolation and Boltzmann transport, 5 runs (20 atoms, 30 bands): from 4 s (49 irreducible k-points) to 23 s (1,500 irreducible k-points) on 4 vCPUs (AMD EPYC), summing to 44 s.", "Together these used 4.6 vCPU-hours."]}}